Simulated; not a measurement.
{"formula": "HfNi4Ag", "space_group": "F-43m", "property": "orbital make-up of the electronic states", "method": {"name": "r²SCAN, with Löwdin's projections of the states", "program": "our DFT code", "known_error": "In our tests on 61 crystals, our DFT code and VASP agreed within 0.05 eV on a centre and 1 point on a share nine times in ten, but another choice of orbitals often changes a share by 10 to 60% of itself, and typically moves a centre by 0.1 eV, or by 0.3 for an early metal's d and 0.7 for a metal's p."}, "notes": ["Our DFT code projects the states on free atoms' orbitals, made orthogonal by Löwdin's method, and our own script averages over energy, so counts and shares are approximate.", "A shell's centre is the mean energy of the middle 80% of its filled states, over all its element's atoms, and its marks are the means around their 10% and 90% points. Its count includes its share of the bonds, so a formally empty shell has one too.", "Energies are from the Fermi level, and states are counted down to −12 eV, or −17 for Hf 5d. A shell may have gaps between its marks, so its centre is a mean and needn't be a level. Weight in a distant band can pull a mark far out, and the centre too.", "Densities of states are of both spins, and are converged to about 5%, except beside narrow peaks and in dips. Those at the Fermi level are averaged over about 0.1 eV, so beside a steep edge they take in its tail.", "The rest of the states lies in shells that aren't named, such as most elements' outer s, or in no orbital, as between the atoms. Most metals' empty p shells aren't projected on, so their neighbours' counts and shares take in part of that weight.", "These states are calculated without spin–orbit coupling, which would split Hf 5d."], "values": {"filled_shells": {"Hf 5d": {"electrons_per_atom": 3.2, "centre_eV": -2.83, "lower_mark_eV": -5.7, "upper_mark_eV": -0.8}, "Ni 3d": {"electrons_per_atom": 8.9, "centre_eV": -1.95, "lower_mark_eV": -3.6, "upper_mark_eV": -0.6}, "Ag 4d": {"electrons_per_atom": 9.7, "centre_eV": -5.33, "lower_mark_eV": -6.0, "upper_mark_eV": -3.0}}, "states_at_the_fermi_level_per_eV_per_atom": 0.62, "mean_states_per_eV_per_atom_in_ranges_from_the_fermi_level": {"−1.5 to 0 eV": 1.75, "−0.3 to 0 eV": 0.77, "0 to 0.3 eV": 0.53, "0 to 1.5 eV": 0.53}, "shares_at_the_fermi_level_percent": {"Ni 3d": 82, "Hf 5d": 7, "Ag 4d": 1, "the rest": 11}, "states_at_the_fermi_level_per_eV_per_atom_of_its_element": {"Hf 5d": 0.25, "Ni 3d": 0.76, "Ag 4d": 0.032}}, "structure": {"cell": {"a": 6.754}, "sites": [["Hf", "4a", 0, 0, 0], ["Ni", "16e", 0.6245, 0.6245, 0.6245], ["Ag", "4c", 0.25, 0.25, 0.25]], "relaxed_in": "r²SCAN", "starting_structure": "a calculated one from the Alexandria database"}, "ground_state": {"method": "r²SCAN", "program": "our DFT code", "energy_above_hull_meV_per_atom": 18, "magnetic_order": "none"}, "notes_on_the_results": {"notes": ["Within 1.5 eV of the Fermi level the density of states, per eV and atom and averaged over about 0.1 eV, is highest (3.42) at −0.95 eV. It stays above half of that from −1.18 to −0.63 eV. Within 1.5 eV of the Fermi level it is lowest (0.39) at the upper end of that range."]}, "run_times": {"this_property": ["Our DFT code, r²SCAN single point with density of states (6 atoms, 9×9×9 k-mesh, 17×17×17 k-mesh for the density of states): 36 s on 4 vCPUs (AMD EPYC)."]}}